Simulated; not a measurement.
{"formula": "Hf5Zn", "space_group": "P4/mmm", "property": "optical response and colour of a metal", "method": {"name": "r²SCAN", "program": "dft", "known_error": "In our tests on 21 metals, its reflectance near 633 nm missed the measured one by 4 percentage points in the median, but by 19 to 28 in copper, TiN and AuAl₂, and in an earlier test by 38 in VN."}, "notes": ["The spectrum is that of independent particles, without local fields or spin–orbit coupling. The free electrons' damping isn't calculated, but taken as 0.1 eV. The transitions between bands are smeared by 0.1 eV, and their lifetimes, which would smooth peaks and dips, are left out.", "A reflectance is a flat surface's at normal incidence, and the colour is that of its mirror reflection in daylight. They and ε are means over polarisations. The film is free-standing and has that mean ε, and the sunlight is AM1.5G. The sphere is far smaller than the wavelength, and a value for a range is a mean over photon energy.", "The lowest plasmon is taken as the first energy at which ε₁ rises through zero with an ε₂ under 2, or under 5 if that zero is sharp. The strongest peak of energy loss can lie far higher. Over 8 eV ε₁ often grazes zero, so the plasmon can be many eV wide, and another zero could have counted. Its energy hasn't been tested against measurement."], "values": {"unscreened_plasma_energy_of_free_electrons_eV": 4.14, "least_unscreened_plasma_energy_over_polarisations_eV": 2.91, "polarisation_of_plasmon_and_onset": "across c", "lowest_plasmon_eV": 16.51, "interband_onset_eV": null, "reflectance_percent": {"450 nm": 48, "550 nm": 52, "633 nm": 52, "650 nm": 53}, "permittivity_at_633_nm": {"ε1": -0.79, "ε2": 17}, "interband_ε2": {"0.5 eV": 47, "0.75 eV": 46, "1 eV": 35, "1.25 eV": 25, "1.5 eV": 22, "2 eV": 17, "3 eV": 13, "5 eV": 8.9}, "plasmonic_quality_−ε1/ε2_at_633_nm": 0.05, "colour_CIELAB": {"L*": 77, "a*": -1, "b*": 4, "C*": 4}, "sunlight_absorbed_by_an_opaque_piece_percent": 42, "daylight_through_a_10_nm_film_percent": 26, "width_of_hyperbolic_range_eV": 0.0, "absorption_of_a_small_sphere_in_water_um2_per_um3": {"400 to 700 nm": 17, "700 to 1350 nm": 5.8}, "mean_interband_ε2_from_800_to_2500_nm": 35}, "structure": {"cell": {"a": 3.191, "c": 12.372}, "sites": [["Hf", "1a", 0, 0, 0], ["Hf", "2g", 0, 0, 0.3551], ["Hf", "2h", 0.5, 0.5, 0.1821], ["Zn", "1d", 0.5, 0.5, 0.5]], "relaxed_in": "r²SCAN", "starting_structure": "a calculated one from the Alexandria database"}, "ground_state": {"method": "r²SCAN", "program": "dft", "energy_above_hull_meV_per_atom": 49, "magnetic_order": "none"}, "notes_on_the_results": {"notes": ["The free electrons' plasma energy is 4.14 eV (4.6 across c and 2.9 along c). The plasmon is given for light polarised across c, where the crystal conducts best. That polarisation's ε₁ first rises through zero at 1.96 eV, but with an ε₂ of 17 that is too damped to count as a plasmon. The lowest zero that is sharp, or has little loss, is the plasmon at 16.51 eV.", "For light polarised across c, the ε₂ of the transitions between bands is already over 1 at 0.3 eV, the lowest energy that is looked at, so no onset is given. A clear window, in which it stays under 1 just above the plasmon, is looked for only where the plasmon lies under 5 eV.", "At 633 nm, depending on the polarisation, it reflects 51% across c and 54% along c, a contrast of 3 points.", "The absorption of a small sphere of it in water has no strong, clear peak between 0.5 and 5 eV, but rises to 59 μm² per μm³ by 5 eV. The sphere's plasmon needs ε₁ near −3.5 and a small ε₂.", "From 0.49 eV to 0.81 eV, ε₁ is negative for one polarisation and positive for another, and that is the widest of several such stretches. But to count as hyperbolic it has to be larger in size than ε₂ in both, and no such range is 0.05 eV wide. Within that stretch it comes nearest at 0.60 eV, where ε is −37 + 50i across c and 9.3 + 70i along c."]}, "run_times": {"this_property": ["r²SCAN single point with independent-particle optics (6 atoms, 484 k-points, 242-point k-mesh for the optics, 136 bands, k·p interpolation between the k-points): 95 s on 4 vCPUs (AMD EPYC)."]}}